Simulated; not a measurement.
{"formula": "ScHfSnC", "space_group": "P6_3mc", "property": "relaxed structure and formation energy", "method": {"name": "r²SCAN", "program": "our DFT code", "known_error": "On alloys and other crystals with few anions or none in our tests, it missed measured formation enthalpies by 0.05 eV per atom and volumes by 1.5% on average. Its competing phases and elements may have used any of our builds. Put on one zero, their energies agreed within 0.13 meV per atom in nine of ten, but about one magnetic run in fifty ended in another state."}, "notes": ["A learned potential took the relaxation's first steps, and DFT finished it. No distortion of lower symmetry was looked for, except any that an order of spins or orbitals brings, so the crystal may be unstable against one.", "The values with spin–orbit coupling rest on a further run, with no atom moved. All the others leave it out.", "The hull is built from a list of measured and predicted phases of these elements, in the same method. Most of those were relaxed by a learned potential and then loosely by DFT, which in a few left the potential's cell as it was.", "In our tests the cohesive energies of 22 transition metals missed by 0.4 eV per atom on average, and a compound carries its elements' errors in proportion.", "The states at the Fermi level are averaged over about 0.1 eV.", "Our list of phases has no other structure of this formula, so none was compared.", "r²SCAN puts grey tin, the reference for Sn, about 0.1 eV per atom too far below white tin, the metal (against the real difference in Mehl et al., arXiv:2010.07168). So a metal's formation energy can be about 0.1 eV too high for each Sn atom, as our fit to measured intermetallics also finds, with a wide scatter. That changes its energy above the hull only where elemental Sn is a competing phase."], "structure": {"cell": {"a": 3.352, "c": 14.567}, "sites": [["Sc", "2b", "1/3", "2/3", 0], ["Hf", "2b", "1/3", "2/3", 0.3332], ["Sn", "2b", "1/3", "2/3", 0.6683], ["C", "2a", 0, 0, 0.4133]], "relaxed_in": "r²SCAN", "before_relaxation": {"source": "a calculated one from the Open Quantum Materials Database", "space_group": "P6_3mc", "cell": {"a": 3.356, "c": 14.664}, "sites": [["Sc", "2b", "1/3", "2/3", 0], ["Hf", "2b", "1/3", "2/3", 0.3341], ["Sn", "2b", "1/3", "2/3", 0.6681], ["C", "2a", 0, 0, 0.4138]]}}, "values": {"formation_energy_eV_per_atom": -0.845, "energy_above_hull_meV_per_atom": 46, "cohesive_energy_eV_per_atom": 6.16, "band_gap_eV": 0.0, "states_at_fermi_level_per_eV_per_atom": 0.24, "unenhanced_sommerfeld_coefficient_mJ_per_K2_per_mol_of_atoms": 0.57, "density_g_per_cm3": 8.3, "volume_Å3_per_atom": 17.72, "magnetic_order": "none", "formation_energy_with_spin_orbit_eV_per_atom": -0.845, "band_gap_with_spin_orbit_eV": 0.0, "states_at_fermi_level_with_spin_orbit_per_eV_per_atom": 0.24, "dimensions_of_bonding": 3, "is_polar": true, "nearest_neighbours_Å": {"Hf–C": 2.26, "Sc–C": 2.31, "Hf–Sn": 3.09}, "neighbours": {"Sc": "3 C at 2.31 Å, 3 Hf at 3.11 Å, 3 Sn at 3.12 Å and 6 Sc at 3.35 Å", "Hf": "3 C at 2.26 Å, 3 Sn at 3.09 Å, 3 Sc at 3.11 Å and 6 Hf at 3.35 Å", "Sn": "3 Hf at 3.09 Å, 3 Sc at 3.12 Å and 6 Sn at 3.35 Å [anticuboctahedron]", "C": "3 Hf at 2.26 Å and 3 Sc at 2.31 Å [CHf₃Sc₃ octahedron, angles 86 to 96°]"}, "lowest_mixture_of_other_formulas": [{"formula": "HfC", "space_group": "Fm-3m", "share_of_atoms": 0.5, "formation_energy_eV_per_atom": -1.086, "structure_is_from": "the Materials Project"}, {"formula": "ScSn", "space_group": "I4_1/amd", "share_of_atoms": 0.5, "formation_energy_eV_per_atom": -0.695, "structure_is_by_analogy": true}], "energy_above_that_mixture_meV_per_atom": 46}, "repeats": [{"of": "relaxation and ground state", "report": ["VASP relaxed ScHfSnC again in r²SCAN, from our DFT code's structure but with its own starting spins, with VASP's own PAW files and energies of the elements. Our DFT code's values are in brackets.", "It has space group P6_3mc, with a = 3.351 Å (3.352 Å), c = 14.571 Å (14.567 Å), and no atom shifted by more than 0.003 Å within the cell.", "Formation energy: −0.844 eV per atom (−0.845).", "Volume: 17.72 Å³ per atom (17.72).", "Gap: 0.00 eV (0.00)."], "run_times": {"this_calculation": ["The learned potential PET-OMat, finite-difference Hessian to precondition DFT's relaxation (8 atoms): 9 s on 4 vCPUs (AMD EPYC)."]}}], "notes_on_the_results": {"notes": ["Through its 3 C, Sc shares edges with 3 Hf, and corners with 6 Sc (Sc–C–Sc 93°) and 3 Hf. Through its 3 C, Hf shares edges with 3 Sc, and corners with 3 Sc and 6 Hf (Hf–C–Hf 96°). That count leaves out Sn.", "The formation energy is relative to hcp Sc (ferromagnetic in r²SCAN, unlike the real metal; the moments lower that metal by about 40 meV per Sc atom), hcp Hf, grey Sn and graphite.", "No lower state came from starting with parallel spins."]}, "run_times": {"relaxation_and_ground_state": ["The learned potential PET-MAD, first guess at the structure, which DFT may not use (8 atoms): 14 s on 4 vCPUs (AMD EPYC).", "Our DFT code, r²SCAN single point, 5 runs (8 atoms): from 12 s (363 k-points, light settings) to 27 s (900 k-points) on 4 vCPUs, summing to 96 s.", "Our DFT code, r²SCAN relaxation (8 atoms, 363 k-points, 6 steps): 22 s on 4 vCPUs (AMD EPYC).", "Our DFT code, r²SCAN single point with band energies (8 atoms, 432 k-points, bands at 150 k-points): 36 s on 4 vCPUs (Intel Xeon).", "Our DFT code, r²SCAN single point with density of states (8 atoms, 162 k-points, 1,296-point k-mesh for the density of states): 20 s on 4 vCPUs (AMD EPYC).", "Our DFT code, r²SCAN+SOC single point with density of states (8 atoms, 162 k-points, 1,296-point k-mesh for the density of states): 20 s on 16 vCPUs (AMD EPYC).", "Together these used 18 vCPU-minutes."]}}